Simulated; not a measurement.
{"material": "amorphous Sn₅₀In₃₀Ge₂₀ oxide", "nominal_atomic_percent": {"Ge": 7.02, "In": 10.53, "O": 64.91, "Sn": 17.54}, "how_its_cells_were_made": "The learned potential PET-MAD-S 1.6 cooled 6 melts of about 98 atoms (starting temperature 3400 to 3800 K) at 76 to 84 K/ps, with its pressure corrected to DFT's, to 45% of their starting temperature, and then to 300 K in a few ps. VASP, in r²SCAN+rVV10 without spin, then relaxed each glass's atoms and volume at 0 K. Springs kept the hot anions from pairing. So fast a quench leaves more disorder than a real glass has, and the composition may really crystallise or unmix.", "cell": "Number 1 of 6. One cell's values scatter about the glass's.", "atoms_in_the_cell": {"Ge": 7, "In": 10, "O": 63, "Sn": 17}, "structure": {"method": "A learned potential's quench, last relaxed in r²SCAN+rVV10 by our DFT code.", "cubic_cell_side_angstrom": 10.807, "positions_angstrom": {"Ge": [[5.65, 4.61, 5.75], [3.3, 1.9, 3.61], [9.11, 2.69, 2.3], [7.64, 10.31, 6.37], [3.27, 9.04, 4.94], [0.61, 2.7, 0.23], [2.56, 3.51, 5.87]], "In": [[10.68, 7.91, 3.81], [8.16, 8.94, 0.93], [0.05, 9.37, 6.99], [5.99, 0.73, 2.11], [6.12, 8.43, 3.91], [5.35, 1.32, 5.89], [3.46, 6.82, 6.87], [0.76, 4.73, 3.25], [5.94, 6.53, 8.89], [3.67, 1.39, 10.61]], "O": [[10.34, 1.72, 3.24], [3.39, 3.35, 10.2], [4.14, 5.65, 8.43], [1.92, 8.74, 3.81], [8.9, 10.25, 7.57], [9.49, 9.18, 2.61], [5.1, 1.49, 3.82], [10.5, 8.85, 9.03], [1.08, 9.19, 1.1], [4.32, 7.62, 5.17], [3.87, 4.76, 5.81], [2.32, 3.47, 3.98], [10.17, 9.63, 5.06], [2.17, 8.6, 6.54], [3.38, 1.98, 5.5], [1.52, 1.17, 0.27], [6.27, 4.44, 4.15], [10.49, 1.01, 9.18], [9.47, 4.22, 3.26], [6.27, 3.22, 6.67], [7.68, 3.9, 1.65], [6.46, 0.36, 7.29], [0.71, 3.56, 6.04], [0.76, 3.45, 9.43], [5.66, 7.7, 10.65], [5.78, 1.84, 0.34], [9.38, 10.5, 0.16], [6.41, 6.83, 2.54], [3.63, 5.57, 2.59], [8.0, 1.3, 2.41], [7.76, 0.39, 4.88], [7.77, 7.35, 8.27], [1.69, 5.75, 7.44], [9.74, 2.69, 0.64], [8.7, 7.13, 0.2], [3.99, 10.34, 5.99], [0.48, 6.57, 2.23], [7.0, 4.71, 9.15], [4.5, 8.52, 8.27], [2.85, 5.78, 0.0], [9.69, 5.08, 8.39], [7.8, 2.35, 9.35], [0.51, 6.09, 4.82], [2.27, 9.7, 9.54], [9.43, 2.34, 7.15], [4.29, 10.45, 0.84], [7.01, 10.06, 10.08], [6.75, 9.61, 2.3], [2.29, 0.53, 3.23], [5.33, 4.85, 0.58], [7.11, 8.71, 5.78], [1.33, 0.36, 7.17], [2.53, 3.07, 7.66], [4.35, 9.52, 3.51], [1.34, 3.83, 1.38], [4.35, 0.4, 8.91], [9.97, 7.34, 6.85], [6.14, 6.1, 6.55], [3.71, 2.34, 1.9], [8.4, 6.91, 4.24], [3.29, 7.99, 1.27], [8.62, 4.96, 6.12], [0.6, 6.45, 9.9]], "Sn": [[2.79, 9.73, 2.17], [4.8, 6.66, 1.36], [3.06, 10.1, 7.75], [9.31, 0.06, 3.63], [8.01, 6.94, 6.28], [7.72, 5.34, 3.16], [8.48, 0.47, 9.31], [10.69, 5.4, 6.57], [5.1, 9.54, 9.91], [2.42, 4.73, 9.05], [8.16, 3.72, 7.76], [0.5, 10.27, 10.29], [1.49, 7.17, 0.67], [3.4, 4.16, 1.24], [9.59, 7.0, 9.25], [0.53, 2.17, 7.72], [6.71, 3.51, 10.73]]}}, "density": {"method": "The volume that VASP's r²SCAN+rVV10 gave after the learned potential's quench.", "known_error": "It was 4% from the measured density (root mean square) in 45 oxide glasses and dense films.", "g_per_cm3": 6.16}, "thermal_conductivity": {"method": "Calculated by the harmonic theory of Allen and Feldman, in r²SCAN+rVV10 without spin, by our plane-wave PAW DFT code. That relaxed the cell's atoms again at its volume, to 0.003 eV/Å, and found its force constants by perturbation theory, at 500 eV and Γ. They were interpolated to 4×4×4 wavevectors, with the long-ranged forces of the Born charges. A mode's diffusivity sums its couplings to the others by the heat flux, and we gave that sum's delta function a Gaussian's standard deviation of 1.1 meV, which is four spacings of the lower half of the modes. The modes have Bose–Einstein statistics, and the structure is frozen at every temperature. Anharmonicity, the long free paths of sound waves, any electrons' heat and a film's interfaces are left out.", "known_error": "It usually reads low, and it failed its check on films. For about 55 bulk oxide glasses at room temperature, it gave a median 0.8 of the measured value, and 0.65 to 1.1 for eight in ten. About a quarter of those were measured as diffusivities, which we multiplied by our own heat capacities. For 19 oxide and nitride films the median was 0.8 too, but that range was 0.5 to 1.6, and it predicted the changes between one laboratory's films no better than assuming none. In–Zn and In–Ga–Zn oxides read 0.45 to 0.75, and no oxide of Hf or Zr could be checked. Other temperatures are nearly unchecked, and the cold values can be much lower still, as Si₃N₄'s was at 100 K.", "at_300_k_w_per_m_k": 0.729, "along_x_y_and_z_at_300_k_w_per_m_k": [0.708, 0.741, 0.737], "by_temperature_w_per_m_k": {"100 K": 0.407, "150 K": 0.533, "200 K": 0.622, "250 K": 0.684, "300 K": 0.729, "400 K": 0.784, "500 K": 0.814, "600 K": 0.833}}, "dielectric_response": {"method": "Perturbation theory in r²SCAN+rVV10 by our DFT code, on a shifted 2×2×2 mesh, with the ions' part from the harmonic modes at Γ. One soft mode can dominate that part in a cell.", "known_error": "These weren't themselves checked against measurements. In 356 oxide cells both constants were a median 2% above those of a method in VASP, whose static constant erred by about 25% against measured oxides. That one was 1.6 to 1.8 times too high for five of nine films with much La or Zr, and only 0.4 to 0.6 of the four highest measured constants, those of Nb₂O₅, SrTa₂O₆, LaLuO₃ and a bismuth borate.", "electronic_dielectric_constant": 4.06, "static_dielectric_constant": 13.1, "mean_born_charges_e": {"Ge": 3.54, "In": 3.41, "O": -2.02, "Sn": 4.01}}, "run_times": ["r²SCAN+rVV10 relaxation, perturbation theory with a field and Allen–Feldman sums in our DFT code (97 atoms): 671 s on 16 vCPUs (AMD EPYC)."]}